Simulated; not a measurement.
{"formula": "NH4Cl", "space_group": "P-43m", "property": "relaxed structure and ground state", "method": {"name": "vdW-DF-cx", "program": "VASP 6.6.1", "in_general": "The crystal is relaxed with density functional theory in VASP, a plane-wave PAW code, using vdW-DF-cx, a nonlocal van der Waals functional, with spin. DFT starts from a learned potential's guess (PET-MAD or PET-OMat) where that lies near the starting structure, and from the starting structure too where the guess goes far. A few collinear magnetic orders are tried wherever a moment survives, and the relaxation keeps the starting symmetry unless such an order lowers it. All this is at 0 K, for perfectly ordered crystals, without zero-point energy, spin–orbit coupling or a Hubbard U. VASP gives the energies, forces and stresses, and our own optimiser moves the atoms and the cell, with the stress corrected for the finite cutoff.", "caveats": ["At room temperature it is cubic, with its NH₄ ions in two orientations at random. This is the cubic form that it takes when cold, in which they all have the same."]}, "values": {"volume_Å3_per_atom": 9.21, "density_g_per_cm3": 1.61, "formation_energy_eV_per_atom": -0.639, "band_gap_eV": 5.21, "least_direct_gap_eV": 5.21, "magnetic_order": "none"}, "structure": {"cell": {"a": 3.808}, "sites": [["N", "1a", 0, 0, 0], ["H", "4e", 0.1586, 0.1586, 0.1586], ["Cl", "1b", 0.5, 0.5, 0.5]], "relaxed_in": "vdW-DF-cx", "starting_structure": "a calculated one from the Materials Project", "before_relaxation": {"space_group": "P-43m", "cell": {"a": 3.809}, "sites": [["N", "1a", 0, 0, 0], ["H", "4e", 0.1567, 0.1567, 0.1567], ["Cl", "1b", 0.5, 0.5, 0.5]]}}, "notes_on_the_results": {"notes": ["Relaxed NH₄Cl: space group P-43m, 6 atoms in the primitive cell, 9.21 Å³ per atom, 1.61 g/cm³", "Neighbours: N has 4 H at 1.05 Å. H has 1 N at 1.05 Å, and faces 1 Cl at 2.25 Å (N–H···Cl 180°). Cl has 4 H at 2.25 Å.", "The strongest bonds, judged by their lengths, form separate NH₄ groups and single Cl atoms, and the shortest contact between those is H–Cl at 2.25 Å. Between atoms other than H it is N–Cl at 3.30 Å.", "Formation energy: −0.639 eV per atom, from N₂ molecules, H₂ molecules and Cl₂ molecules.", "Magnetism: no moments survive from a start with parallel spins.", "Band gap (vdW-DF-cx): 5.21 eV, direct, at Γ."]}, "run_times": {"this_calculation": ["VASP, vdW-DF-cx single point (6 atoms, 5×5×5 k-mesh, spin-polarised, light settings): 10 s on 16 vCPUs (AMD EPYC).", "The learned potential PET-OMat, finite-difference Hessian to precondition DFT's relaxation, 2 runs (6 atoms): 6 s each on 4 vCPUs (Intel Xeon).", "VASP, vdW-DF-cx relaxation, 2 runs (6 atoms): 25 s (5×5×5 k-mesh, 4 steps) and 29 s (500 k-points, 3 steps) on 16 vCPUs (AMD EPYC).", "VASP, vdW-DF-cx single point with band energies (6 atoms, 256 k-points, bands at 75 k-points): 16 s on 16 vCPUs (Intel Xeon).", "Together these used 22 vCPU-minutes."]}}